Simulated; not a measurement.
{"formula": "W2IrPt", "space_group": "Pmm2", "property": "Bader charges", "method": {"name": "r²SCAN, with Bader's analysis of the density", "program": "our DFT code", "known_error": "In our tests on over 100 crystals, our DFT code's and VASP's mean charges of an element differed by 0.01 e in the median, and by about 0.3 e at most, in perchlorates, where our DFT code's match a calculation with all the electrons."}, "notes": ["A Bader charge is not an oxidation state: in a salt it's usually smaller, and in an alloy it also counts how the atoms share the space.", "Our own script averages the atoms' charges, and gives any maximum of the density on a bond between two like atoms of a non-metal or metalloid to those atoms.", "Electrons between the atoms, as in an electride, count as an atom's unless the density has a maximum there.", "The values leave out spin–orbit coupling."], "structure": {"cell": {"a": 2.755, "b": 4.464, "c": 4.89}, "sites": [["W", "1a", 0, 0, 0], ["W", "1b", 0, 0.5, 0.3366], ["Ir", "1c", 0.5, 0, 0.497], ["Pt", "1d", 0.5, 0.5, 0.8382]], "relaxed_in": "r²SCAN", "starting_structure": "a calculated one from the Alexandria database"}, "values": {"mean_charges_e": {"W": 0.9, "Ir": -0.88, "Pt": -0.91}, "mean_basin_volumes_Å3": {"W": 13.3, "Ir": 16.8, "Pt": 16.8}}, "ground_state": {"method": "r²SCAN", "program": "our DFT code", "energy_above_hull_meV_per_atom": 0, "magnetic_order": "none"}, "run_times": {"this_property": ["Our DFT code, r²SCAN single point with Bader charges (4 atoms, 3,520 k-points): 52 s on 4 vCPUs (AMD EPYC)."]}}